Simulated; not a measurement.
{"formula": "Hf3Fe2Rh", "space_group": "P4/mmm", "property": "optical response and colour of a metal", "method": {"name": "r²SCAN", "program": "dft", "known_error": "In our tests on 21 metals, its reflectance near 633 nm missed the measured one by 4 percentage points in the median, but by 19 to 28 in copper, TiN and AuAl₂, and in an earlier test by 38 in VN."}, "notes": ["The spectrum is that of independent particles, without local fields or spin–orbit coupling. The free electrons' damping isn't calculated, but taken as 0.1 eV. The transitions between bands are smeared by 0.1 eV, and their lifetimes, which would smooth peaks and dips, are left out.", "A reflectance is a flat surface's at normal incidence, and the colour is that of its mirror reflection in daylight. They and ε are means over polarisations. The film is free-standing and has that mean ε, and the sunlight is AM1.5G. The sphere is far smaller than the wavelength, and a value for a range is a mean over photon energy. The dip is the lowest clear local minimum from 390 to 750 nm, and its place is only rough.", "These are the figures of the magnetic order that is given, and can change much with that order. The plasma energy and colour can be far off if the moments are false.", "The lowest plasmon is taken as the first energy at which ε₁ rises through zero with an ε₂ under 2, or under 5 if that zero is sharp. The strongest peak of energy loss can lie far higher. Over 8 eV ε₁ often grazes zero, so the plasmon can be many eV wide, and another zero could have counted. Its energy hasn't been tested against measurement.", "The remaining notes are on the crystal's structure and ground state.", "r²SCAN puts the magnetic metals Cr, Fe and Co too low in energy beside many of their compounds, so one that has been made can seem unstable, most of all where that element is among its competing phases.", "r²SCAN can give a metal moments that are too large, or that the real one lacks, and can choose the wrong order."], "values": {"unscreened_plasma_energy_of_free_electrons_eV": 4.39, "polarisation_of_plasmon_and_onset": "none, as they are those of the mean ε", "lowest_plasmon_eV": 15.9, "interband_onset_eV": null, "reflectance_percent": {"450 nm": 46, "550 nm": 48, "633 nm": 49, "650 nm": 50}, "permittivity_at_633_nm": {"ε1": 4.6, "ε2": 19}, "dip_in_reflectance": {"wavelength_nm": 480, "reflectance_percent": 46}, "interband_ε2": {"0.5 eV": 54, "0.75 eV": 33, "1 eV": 21, "1.25 eV": 21, "1.5 eV": 19, "2 eV": 18, "3 eV": 16, "5 eV": 12}, "colour_CIELAB": {"L*": 75, "a*": 1, "b*": 2, "C*": 2}, "sunlight_absorbed_by_an_opaque_piece_percent": 46, "daylight_through_a_10_nm_film_percent": 25, "width_of_hyperbolic_range_eV": 0.0, "absorption_of_a_small_sphere_in_water_um2_per_um3": {"400 to 700 nm": 12, "700 to 1350 nm": 6.2}, "mean_interband_ε2_from_800_to_2500_nm": 27}, "structure": {"cell": {"a": 3.175, "c": 9.603}, "sites": [["Hf", "1a", 0, 0, 0], ["Hf", "2g", 0, 0, 0.3234], ["Fe", "2h", 0.5, 0.5, 0.168], ["Rh", "1d", 0.5, 0.5, 0.5]], "relaxed_in": "r²SCAN", "starting_structure": "a calculated one from the Alexandria database"}, "ground_state": {"method": "r²SCAN", "program": "dft", "energy_above_hull_meV_per_atom": 32, "magnetic_order": "ferromagnetic"}, "notes_on_the_results": {"notes": ["The mean ε₁ first rises through zero at 1.17 eV, but with an ε₂ of 22 that is too damped to count as a plasmon. The lowest zero that is sharp, or has little loss, is the plasmon at 15.90 eV.", "The mean ε₂ of the transitions between bands is already over 1 at 0.3 eV, the lowest energy that is looked at, so no onset is given. A clear window, in which it stays under 1 just above the plasmon, is looked for only where the plasmon lies under 5 eV.", "At 633 nm, depending on the polarisation, it reflects 48% across c and 51% along c, a contrast of 2 points by the unrounded values.", "The absorption of a small sphere of it in water has no strong, clear peak between 0.5 and 5 eV, but rises to 43 μm² per μm³ by 5 eV. The sphere's plasmon needs ε₁ near −3.5 and a small ε₂.", "From 1.06 eV to 1.33 eV, ε₁ is negative for one polarisation and positive for another, and that is the widest of several such stretches. But to count as hyperbolic it has to be larger in size than ε₂ in both, and no such range is 0.05 eV wide. Within that stretch it comes nearest at 1.14 eV, where ε is −2.7 + 22i across c and 2.6 + 21i along c."]}, "run_times": {"this_property": ["r²SCAN single point with independent-particle optics (6 atoms, 968 k-points, 484-point k-mesh for the optics, 127 bands, k·p interpolation between the k-points, spin-polarised): 2.9 min on 4 vCPUs (AMD EPYC)."]}}